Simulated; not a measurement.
{"step": "IrO(CH2CHCHCH2)* → Ir(CH2CHCHCH2)* + O*", "face": "Ir(100)", "about": "Part of a network of reactions for the thermal atomic layer deposition of Ir on itself. The slab was cut from the crystal at rev-vdW-DF2's lattice (a = 3.859 Å), and is 7.7 Å thick, with its lowest 60% of atoms held. In rev-vdW-DF2 its surface energy is 22% above that of the lowest face that was tried, (111). In rev-vdW-DF2's tests of this slab with Cl, CO and an adatom, a finer k-mesh than the energies' moved an energy of adsorption by up to 0.009 eV (0.5%), a wider cell (where the site was the same) by 0.02 eV (0.9%), and more held layers by 0.06 eV (3.3%), where the percentages are of those energies' mean size. This face is as it was cut. A real clean Ir(100) takes on a denser, nearly hexagonal top layer, which many adsorbates undo, and which wasn't calculated.", "method": "Plane-wave PAW DFT in our DFT code. rev-vdW-DF2 made the structures and vibrations, from starts that learned potentials proposed, and r²SCAN+rVV10, optB88-vdW and RPBE are single points on those structures. optB88-vdW is close kin to rev-vdW-DF2, so their agreement shows little, and RPBE has no dispersion, so it binds large fragments too weakly. A star marks what is adsorbed. Each fragment is alone in its cell on a clean face, where a film that grows is crowded and rough. Energies are electronic, with no zero-point energy unless they say so. The slab is Ir80, with its lowest 48 atoms held, in a cell of 1.19 nm² by 25 Å, with a dipole correction. Its k-mesh is 2×2 shifted for structures and 3×3 shifted for energies, which are extrapolated from a Gaussian smearing of 0.2 eV. Each energy had a search for lower electronic states. rev-vdW-DF2's also tested for a magnet, and the other methods have spin only where it found one. Wavenumbers are with the slab held still, so by the reduced mass the stretch of a bond to one of its atoms is too low, by up to about half where that atom is much the lighter. Reactants and products are each at their lowest found, and apart, from runs that aren't among those timed here. Atoms count as bonded within 1.22 times the sum of their covalent radii plus 0.1 Å, and hollows of different stacking aren't told apart.", "search": "The learned potential PET-MAD began 18 scans and 40 guesses with the bonds half made, and refined the lowest, which it also tried at 24 other places. Another learned potential climbed from 32 copies of the lowest tops. DFT tried 3 of the lowest paths, and a lower one may exist. Moves between sites and conformers are taken to be faster than the step. One calculator jumped between all these structures, which is the likely cause of any warning on its trajectory's energy.", "known_errors": ["Against 15 barriers of small molecules on Ru, Rh, Ir and NiAl, derived from measurements (three are those of functionals that match molecular beams, one of them RPBE), the mean absolute error was 0.41 eV (46% of the mean size) in rev-vdW-DF2, 0.50 (55%) in r²SCAN+rVV10, 0.35 (39%) in optB88-vdW and 0.16 (18%) in RPBE. On average rev-vdW-DF2 put the 7 from the gas 0.56 eV (77%) too low, the 5 splittings on the surface 0.29 eV (31%) too low and the 3 recombinations 0.28 eV (22%) too high. In rev-vdW-DF2, 29 differences between them of over 0.2 eV (0.87 on average) were 58% off, and 86% had the right sign. So rev-vdW-DF2 missed our pass mark (0.2 eV and 25%, with differences under 50% off and 85% right in sign). RPBE met it. Trends between faces are barely tested. No measured case had a halogen, a precursor or a large ligand, or was on Mo or a silicide.", "In all 26 whole reactions that were checked against tabulated enthalpies (of metal halides, carbonyls and RuO₄), all four methods put the way from the gaseous precursor to the film too far uphill, by a mean 1.6 to 1.9 eV a molecule (47% to 57% of the mean size). Their spread doesn't show this error, and how it's shared among the steps is unknown.", "A random 162 steps were searched again on PET-MAD alone, about three times as hard and from another seed. In rev-vdW-DF2 its top was over 0.1 eV lower (about 14% of a typical barrier) in 24, and that much higher in 11. Only 10 of the lower ones were converged saddles that lead to the products, and those were at most 0.5 eV lower.", "As a test of the program alone, VASP made r²SCAN+rVV10 single points on the same structures for 1099 steps of smaller fragments without spin. Its barriers differed from our DFT code's by a mean 0.004 eV (0.6% of their mean size), and by at most 0.03."], "outcome": "The top is a saddle that was converged on DFT's forces, with a negative curvature along its mode. DFT relaxations from its two sides gave the structures before and after it. Those could stop at 0.05 eV/Å, so either may be a shelf and no true minimum.", "top_above_the_reactants_eV": {"rev-vdW-DF2": 0.64, "r²SCAN+rVV10": 0.62, "optB88-vdW": 0.64, "RPBE": 0.74, "range": "0.12 eV, 18% of their mean size (0.02 eV without RPBE)"}, "reaction_energy_eV": {"rev-vdW-DF2": -0.17, "r²SCAN+rVV10": -0.21, "optB88-vdW": -0.19, "RPBE": -0.27, "range": "0.10 eV, 48% of their mean size (0.04 eV without RPBE)", "signs": "agree"}, "rates": {"about": "By transition-state theory, at kT/h over the highest in free energy of the top and the two sides, with no tunnelling, diffusion or count of equivalent paths. Where two fragments meet, a constant is per site, and is to be multiplied by both coverages. The adsorbate's atoms vibrate harmonically on a rigid slab, with imaginary modes and those under 50 cm⁻¹ raised to that, which understates the entropy of what is loosely bound.", "°C": [200, 300, 400], "forward": {"rev-vdW-DF2_zero_point_change_to_the_top_eV": -0.03, "rev-vdW-DF2_prefactor_over_the_top_at_300_°C_per_s": "3.1e+12", "log10_rate_constant_per_s": {"rev-vdW-DF2": [5.9, 7.1, 7.9], "r²SCAN+rVV10": [6.2, 7.3, 8.1], "optB88-vdW": [5.9, 7.1, 7.9], "RPBE": [4.8, 6.2, 7.1], "range": [1.4, 1.1, 1.0], "range_without_RPBE": [0.3, 0.2, 0.2]}}, "backward": {"rev-vdW-DF2_zero_point_change_to_the_top_eV": -0.05, "rev-vdW-DF2_prefactor_over_the_top_at_300_°C_per_s": "3.4e+12", "log10_rate_constant_per_s": {"rev-vdW-DF2": [4.5, 5.9, 6.9], "r²SCAN+rVV10": [4.2, 5.7, 6.7], "optB88-vdW": [4.2, 5.7, 6.7], "RPBE": [2.2, 4.0, 5.3], "range": [2.3, 1.9, 1.6], "range_without_RPBE": [0.3, 0.2, 0.2]}}}, "in_rev-vdW-DF2": {"apart": {"IrO(CH2CHCHCH2)*": "Ir to 4 Ir; C to 1 Ir (×3); O to 1 Ir", "Ir(CH2CHCHCH2)*": "Ir to 4 Ir; C to 1 Ir (×2)", "O*": "O to 2 Ir"}, "along_the_path": {"before": {"eV_against_the_top_on_the_structures_mesh": -0.53, "parting_Ir1–O12_Å": 1.98, "bonded": "Ir to 4 Ir; C to 1 Ir (×3); O to 2 Ir"}, "top": {"eV_against_the_top_on_the_structures_mesh": 0.0, "parting_Ir1–O12_Å": 2.68, "bonded": "Ir to 4 Ir; C to 1 Ir (×3); O to 2 Ir"}, "after": {"eV_against_the_top_on_the_structures_mesh": -0.48, "parting_Ir1–O12_Å": 3.37, "bonded": "Ir to 4 Ir; C to 1 Ir (×3); O to 2 Ir"}}, "at_the_top": {"bonds_to_the_slab_Å": {"Ir1–Ir(s)": [2.48, 2.49, 2.59, 2.69], "C5–Ir(s)": [2.21], "C7–Ir(s)": [2.19], "C9–Ir(s)": [2.14], "O12–Ir(s)": [2.03, 2.14]}, "own_bonds_Å": {"Ir1–C2": 2.06, "C2–C5": 1.5, "C5–C7": 1.49, "C7–C9": 1.49}, "bader_charge_e": -0.85, "bader_charges_e": {"Ir1": 0.14, "C2": -0.14, "C5": -0.07, "C7": -0.08, "C9": -0.11, "O12": -0.78}, "work_function_eV": {"clean": 5.81, "with_it": 4.97}, "d_band_centre_of_the_bonded_atoms_when_clean_eV": -2.02, "largest_move_of_a_slab_atom_Å": 0.24, "wavenumbers_cm-1": "143i 95 108 129 146 150 190 234 306 348 447 449 508 527 573 646 688 811 895 919 999 1001 1025 1031 1078 1138 1228 1317 1368 1387 2913 2935 2940 2960 2983 3016", "structure_Å": "Ir1 0.00 0.00 1.69; C2 -0.74 1.41 3.01; H3 0.07 2.13 3.24; H4 -1.06 0.88 3.92; C5 -1.87 1.99 2.23; H6 -2.83 1.49 2.45; C7 -2.04 3.46 2.07; H8 -1.31 4.07 2.64; C9 -3.45 3.95 2.09; H10 -4.15 3.28 2.61; H11 -3.54 4.98 2.45; O12 0.17 -2.64 1.25; Ir(s) -1.33 -1.59 0.13; Ir(s) -1.50 1.28 0.17; Ir(s) 1.48 -1.59 0.12; Ir(s) 1.43 1.19 0.05; Ir(s) -1.39 3.91 0.03; Ir(s) -4.09 3.94 0.05"}}, "run_times": ["a search for a fragment's poses with the learned potential PET-MAD (92 atoms): 764 s on 16 vCPUs (AMD EPYC).", "a search for a step's saddles with the learned potential PET-MAD (92 atoms): 956 s on 16 vCPUs (Intel Xeon).", "rev-vdW-DF2 search for a saddle and its ends in our DFT code, with the learned potential PET-MAD choosing the steps (92 atoms): 1,230 s on 16 vCPUs (AMD EPYC).", "rev-vdW-DF2 relaxation of a slab in our DFT code (80 atoms): 58 s on 16 vCPUs (Intel Xeon).", "rev-vdW-DF2 single point on a slab in our DFT code, with a search for lower electronic states, 3 runs (80 to 92 atoms): 29 to 805 s each on 16 vCPUs (AMD EPYC, Intel Xeon).", "r²SCAN+rVV10 single point on a slab in our DFT code, with a search for lower electronic states, 2 runs (80 to 92 atoms): 193 to 516 s each on 16 vCPUs (AMD EPYC, Intel Xeon).", "optB88-vdW single point on a slab in our DFT code, with a search for lower electronic states, 2 runs (80 to 92 atoms): 49 to 79 s each on 16 vCPUs (AMD EPYC).", "RPBE single point on a slab in our DFT code, with a search for lower electronic states, 2 runs (80 to 92 atoms): 56 to 74 s each on 16 vCPUs (AMD EPYC).", "searches for saddles and their ends with a learned potential, and not DFT (92 atoms): 28 s on one shared H100.", "rev-vdW-DF2 force constants of an adsorbate by finite differences in our DFT code, 2 runs (92 atoms): 634 to 1,085 s each on 16 vCPUs (AMD EPYC)."]}